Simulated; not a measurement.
{"formula": "Ba6Sn2Ge", "space_group": "P-62m", "property": "Bader charges", "method": {"name": "r²SCAN, with Bader's analysis of the density", "program": "our DFT code", "known_error": "In our tests on over 100 crystals, our DFT code's and VASP's mean charges of an element differed by 0.01 e in the median, and by about 0.3 e at most, in perchlorates, where our DFT code's match a calculation with all the electrons."}, "notes": ["Sites are numbered by element in the order of the structure's list, and are given only where an element's atoms differ by 0.05 e or more.", "A Bader charge is not an oxidation state: in a salt it's usually smaller, and in an alloy it also counts how the atoms share the space.", "Our own script averages the atoms' charges, and gives any maximum of the density on a bond between two like atoms of a non-metal or metalloid to those atoms.", "Electrons between the atoms, as in an electride, count as an atom's unless the density has a maximum there.", "The values leave out spin–orbit coupling."], "caution": "The crystal's structure or ground state is in some doubt; see the notes after the results.", "structure": {"cell": {"a": 9.129, "c": 5.279}, "sites": [["Ba", "3f", 0.251, 0, 0], ["Ba", "3g", 0.5904, 0, 0.5], ["Sn", "2c", "1/3", "2/3", 0], ["Ge", "1b", 0, 0, 0.5]], "relaxed_in": "r²SCAN", "starting_structure": "a calculated one from the Alexandria database"}, "values": {"mean_charges_e": {"Ba": 1.08, "Sn": -2.15, "Ge": -2.2}, "charges_of_unlike_sites_e": {"Ba1": 1.02, "Ba2": 1.15}, "mean_basin_volumes_Å3": {"Ba": 34.4, "Sn": 60.7, "Ge": 53.3}}, "ground_state": {"method": "r²SCAN", "program": "our DFT code", "energy_above_hull_meV_per_atom": 35, "magnetic_order": "none"}, "notes_on_the_results": {"notes": ["The remaining notes are on the crystal's structure and ground state.", "The ground state's bands, in r²SCAN, touch or overlap only slightly, and that functional can close a real gap."]}, "run_times": {"this_property": ["Our DFT code, r²SCAN single point with Bader charges (9 atoms, 360 k-points): 26 s on 4 vCPUs (AMD EPYC)."]}}